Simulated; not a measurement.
{"formula": "Ca2Pd6Ge", "space_group": "C2/m", "property": "Bader charges", "method": {"name": "r²SCAN, with Bader's analysis of the density", "program": "our DFT code", "known_error": "In our tests on over 100 crystals, our DFT code's and VASP's mean charges of an element differed by 0.01 e in the median, and by about 0.3 e at most, in perchlorates, where our DFT code's match a calculation with all the electrons."}, "notes": ["A Bader charge is not an oxidation state: in a salt it's usually smaller, and in an alloy it also counts how the atoms share the space.", "Our own script averages the atoms' charges, and gives any maximum of the density on a bond between two like atoms of a non-metal or metalloid to those atoms.", "Electrons between the atoms, as in an electride, count as an atom's unless the density has a maximum there."], "values": {"mean_charges_e": {"Ca": 1.4, "Pd": -0.52, "Ge": 0.33}, "mean_basin_volumes_Å3": {"Ca": 13.0, "Pd": 20.2, "Ge": 14.8}}, "structure": {"cell": {"a": 9.801, "b": 5.653, "c": 6.058, "beta": 105.15}, "sites": [["Ca", "4i", 0.3588, 0, 0.1614], ["Pd", "4i", 0.1181, 0, 0.692], ["Pd", "8j", 0.1365, 0.2569, 0.3105], ["Ge", "2a", 0, 0, 0]], "relaxed_in": "r²SCAN", "starting_structure": "a calculated one from the Alexandria database"}, "ground_state": {"method": "r²SCAN", "program": "our DFT code", "energy_above_hull_meV_per_atom": 34, "magnetic_order": "none"}, "notes_on_the_results": {"notes": ["The remaining notes are on the crystal's structure and ground state.", "The crystal lies 34 meV per atom above another structure of this formula, one built by analogy with a form of Ca₂Pd₆Si, in space group R-3m."]}, "run_times": {"this_property": ["Our DFT code, r²SCAN single point with Bader charges (9 atoms, 560 k-points): 20 s on 16 vCPUs (AMD EPYC)."]}}